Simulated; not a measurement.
{"formula": "SrAg2Si2", "space_group": "I4/mmm", "property": "Bader charges", "method": {"name": "r²SCAN, with Bader's analysis of the density", "program": "our DFT code", "known_error": "In our tests on over 100 crystals, our DFT code's and VASP's mean charges of an element differed by 0.01 e in the median, and by about 0.3 e at most, in perchlorates, where our DFT code's match a calculation with all the electrons."}, "notes": ["A Bader charge is not an oxidation state: in a salt it's usually smaller, and in an alloy it also counts how the atoms share the space.", "Our own script averages the atoms' charges, and gives any maximum of the density on a bond between two like atoms of a non-metal or metalloid to those atoms.", "Electrons between the atoms, as in an electride, count as an atom's unless the density has a maximum there."], "values": {"mean_charges_e": {"Sr": 1.39, "Ag": -0.33, "Si": -0.37}, "mean_basin_volumes_Å3": {"Sr": 18.2, "Ag": 20.8, "Si": 20.6}}, "structure": {"cell": {"a": 4.386, "c": 10.506}, "sites": [["Sr", "2a", 0, 0, 0], ["Ag", "4d", 0, 0.5, 0.25], ["Si", "4e", 0, 0, 0.3891]], "relaxed_in": "r²SCAN", "starting_structure": "a measured one from the Crystallography Open Database"}, "ground_state": {"method": "r²SCAN", "program": "our DFT code", "energy_above_hull_meV_per_atom": 9, "magnetic_order": "none"}, "run_times": {"this_property": ["Our DFT code, r²SCAN single point with Bader charges (5 atoms, 864 k-points): 10 s on 4 vCPUs (AMD EPYC)."]}}